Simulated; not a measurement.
{"formula": "Ba2GeS5", "space_group": "Cm", "property": "band gap under pressure", "method": {"name": "r²SCAN+rVV10, from cells of slightly less and more volume with the shape and atoms relaxed, at 0 K", "program": "dft", "known_error": "In our tests of r²SCAN on nine mostly stiff crystals without moments, the gap's dE/d ln V was on average 1.0 eV from the measured one and its dE/dP 7 meV per GPa, though a soft crystal's error per GPa can be many times that."}, "notes": ["The remaining notes are on the crystal's structure and ground state.", "The gap in r²SCAN+rVV10 is typically 20 to 30% too narrow, by our tests."], "structure": {"cell": {"a": 8.3, "b": 10.153, "c": 6.485, "beta": 127.5}, "sites": [["Ba", "4b", 0, 0.2395, 0], ["Ge", "2a", 0.4899, 0, 0.365], ["S", "2a", 0.2433, 0, 0.9458], ["S", "2a", 0.751, 0, 0.079], ["S", "2a", 0.7989, 0, 0.4328], ["S", "4b", 0.4846, 0.1945, 0.5062]], "relaxed_in": "r²SCAN+rVV10", "starting_structure": "a calculated one from the Alexandria database"}, "values": {"gap_slope_with_pressure_meV_per_GPa": -82.8, "gap_slope_with_log_volume_eV": 2.96, "least_direct_gap_slope_with_log_volume_eV": 2.53, "hydrostatic_bulk_modulus_GPa": 35.7}, "ground_state": {"method": "r²SCAN+rVV10", "program": "dft", "energy_above_hull_meV_per_atom": 88, "band_gap_eV": 1.79, "magnetic_order": "none"}, "notes_on_the_results": {"notes": ["With 2% less and more volume (steps of 0.02 in ln V), and the shape and atoms relaxed, the pressure changes by +0.75 and −0.67 GPa, which is a bulk modulus of 35.7 GPa. Each 1% of volume changes a by 0.32%, b by 0.27% and c by 0.50%, and the angles too.", "The r²SCAN+rVV10 gap changes by −60 meV when squeezed and by +59 meV when stretched, so dE/d ln V is 2.96 eV and dE/dP is −82.8 meV per GPa.", "The least direct gap changes by −49 meV when squeezed and by +52 meV when stretched, so its dE/d ln V is 2.53 eV and its dE/dP is −70.9 meV per GPa."]}, "run_times": {"this_property": ["r²SCAN+rVV10 relaxation in a fixed cell, 7 runs (8 atoms, 192 k-points): from 13 s (4 steps) to 49 s (6 steps) on 16 vCPUs, summing to 2.7 min.", "r²SCAN+rVV10 single point with band energies, 3 runs (8 atoms, 48 k-points, bands at 63 k-points): 18 to 20 s each on 4 vCPUs (AMD EPYC), summing to 57 s.", "Together these used 48 vCPU-minutes."]}}